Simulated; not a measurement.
{"formula": "Sr2Pd4Zn3Ge", "space_group": "P-4m2", "property": "orbital make-up of the electronic states", "method": {"name": "r²SCAN, with Löwdin's projections of the states", "program": "our DFT code", "known_error": "In our tests on 61 crystals, our DFT code and VASP agreed within 0.05 eV on a centre and 1 point on a share nine times in ten, but another choice of orbitals often changes a share by 10 to 60% of itself, and typically moves a centre by 0.1 eV, or by 0.3 for an early metal's d and 0.7 for a metal's p."}, "notes": ["Our DFT code projects the states on free atoms' orbitals, made orthogonal by Löwdin's method, and our own script averages over energy, so counts and shares are approximate.", "A shell's centre is the mean energy of the middle 80% of its filled states, over all its element's atoms, and its marks are the means around their 10% and 90% points. Its count includes its share of the bonds, so a formally empty shell has one too.", "In our tests against measurement (in arXiv:1505.05245 and arXiv:2007.11150), r²SCAN put the d states of Zn and Cd 1.6 to 3.2 eV too high.", "Energies are from the Fermi level, and states are counted down to −12 eV, or −17 for Zn 3d, Ge 4s and Ge 4p. A shell may have gaps between its marks, so its centre is a mean and needn't be a level. Weight in a distant band can pull a mark far out, and the centre too.", "Densities of states are of both spins, and are converged to about 5%, except beside narrow peaks and in dips. Those at the Fermi level are averaged over about 0.1 eV, so beside a steep edge they take in its tail.", "The rest of the states lies in shells that aren't named, such as most elements' outer s, or in no orbital, as between the atoms. Most metals' empty p shells aren't projected on, so their neighbours' counts and shares take in part of that weight.", "The empty d shell of Sr is projected on for the shares, and not for the counts.", "The d shell of Sr is wide enough to take in part of the neighbours' states, so its weight at the Fermi level can be too high."], "values": {"filled_shells": {"Pd 4d": {"electrons_per_atom": 9.6, "centre_eV": -3.17, "lower_mark_eV": -4.7, "upper_mark_eV": -2.1}, "Zn 3d": {"electrons_per_atom": 10.0, "centre_eV": -7.3, "lower_mark_eV": -7.5, "upper_mark_eV": -7.0}, "Ge 4s": {"electrons_per_atom": 1.6, "centre_eV": -8.63, "lower_mark_eV": -9.9, "upper_mark_eV": -2.2}, "Ge 4p": {"electrons_per_atom": 3.3, "centre_eV": -2.97, "lower_mark_eV": -5.6, "upper_mark_eV": -0.3}}, "states_at_the_fermi_level_per_eV_per_atom": 0.5, "mean_states_per_eV_per_atom_in_ranges_from_the_fermi_level": {"−1.5 to 0 eV": 0.34, "−0.3 to 0 eV": 0.47, "0 to 0.3 eV": 0.42, "0 to 1.5 eV": 0.43}, "shares_at_the_fermi_level_percent": {"Sr 4d": 23, "Ge 4p": 19, "Pd 4d": 19, "Ge 4s": 1, "the rest": 37}, "states_at_the_fermi_level_per_eV_per_atom_of_its_element": {"Sr 4d": 0.58, "Pd 4d": 0.24, "Zn 3d": 0.007, "Ge 4s": 0.035, "Ge 4p": 0.95}}, "structure": {"cell": {"a": 4.422, "c": 10.072}, "sites": [["Sr", "2g", 0, 0.5, 0.246], ["Pd", "1a", 0, 0, 0], ["Pd", "1b", 0.5, 0.5, 0], ["Pd", "2g", 0, 0.5, 0.6195], ["Zn", "1c", 0.5, 0.5, 0.5], ["Zn", "2g", 0, 0.5, 0.8722], ["Ge", "1d", 0, 0, 0.5]], "relaxed_in": "r²SCAN", "starting_structure": "a calculated one from the Alexandria database"}, "ground_state": {"method": "r²SCAN", "program": "our DFT code", "energy_above_hull_meV_per_atom": 72, "magnetic_order": "none"}, "notes_on_the_results": {"notes": ["Within 1.5 eV of the Fermi level the density of states, per eV and atom and averaged over about 0.1 eV, is highest (0.51) at −0.05 eV. Within 1.5 eV of the Fermi level it is lowest (0.23) at −0.55 eV."]}, "run_times": {"this_property": ["Our DFT code, r²SCAN single point with density of states, 2 runs (10 atoms, 256 k-points, 1,575-point k-mesh for the density of states): 32 to 35 s each on 16 vCPUs (AMD EPYC).", "Of these, the runs added for the analysis of the shells (methods run: r²SCAN) used 8.5 vCPU-minutes.", "Of these, the runs added for the analysis of the Fermi level (methods run: r²SCAN) used 9.3 vCPU-minutes.", "A calculation may also rest on runs that weren't added for it."]}}